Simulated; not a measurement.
{"formula": "AuP10", "space_group": "P-1", "property": "surface energy and band edges", "of": {"face": "(0 1 1)", "termination": "P, with 3 P at 0.38 Å beneath it as cut"}, "method": {"name": "r²SCAN+rVV10 on a slab, with HSE06 for the band edges that are marked so", "program": "dft", "known_error": "In our tests on ten faces, ionisation energies were on average 0.4 eV off in HSE06 and 0.8 in r²SCAN, and up to 1.1 and 1.7 too low (MgO), and seven faces' affinities 0.3 and 0.4 eV off on average, and up to 0.9 and 1.2; the surface energy is untested."}, "notes": ["Layers, chains or molecules can stay where the learned potential left them, with forces under the limit, so the outer atoms' moves are unsure.", "The cut breaks no bond between nearest neighbours.", "The slab is bare and stoichiometric. A learned potential (PET-OMat) chose its cut and starting positions, from which r²SCAN+rVV10 relaxed it, with its middle held. A reconstruction may have been missed.", "The values leave out spin–orbit coupling."], "caution": "The crystal's structure or ground state is in some doubt; see the notes after the results.", "values": {"surface_energy_J_per_m2": 0.16, "cleavage_energy_meV_per_A2": 20.0, "ionisation_energy_eV": 5.06, "electron_affinity_eV": 4.0, "ionisation_energy_hse06_eV": 5.25, "electron_affinity_hse06_eV": 3.73, "gap_at_face_eV": 1.06, "tensile_surface_stress_averaged_over_directions_N_per_m": 0.1, "outer_atoms_move_out_from_slab_middle_A": {"P": -0.03}}, "structure": {"cell": {"a": 7.367, "b": 11.62, "c": 11.958, "alpha": 67.71, "beta": 83.21, "gamma": 83.88}, "sites": [["Au", "2i", 0.2291, 0.1264, 0.464], ["Au", "2i", 0.2248, 0.8258, 0.7619], ["P", "2i", 0.0625, 0.3158, 0.9173], ["P", "2i", 0.0618, 0.5446, 0.6893], ["P", "2i", 0.0722, 0.826, 0.4589], ["P", "2i", 0.0794, 0.0985, 0.1936], ["P", "2i", 0.1699, 0.8941, 0.2609], ["P", "2i", 0.1791, 0.1242, 0.0029], ["P", "2i", 0.1741, 0.6268, 0.4992], ["P", "2i", 0.1892, 0.3532, 0.7316], ["P", "2i", 0.2276, 0.4325, 0.9754], ["P", "2i", 0.2387, 0.6039, 0.7945], ["P", "2i", 0.2538, 0.2062, 0.2442], ["P", "2i", 0.2525, 0.9002, 0.54], ["P", "2i", 0.4717, 0.9033, 0.2648], ["P", "2i", 0.4878, 0.4296, 0.2936], ["P", "2i", 0.4744, 0.635, 0.5117], ["P", "2i", 0.4813, 0.1442, 0.0066], ["P", "2i", 0.4955, 0.6538, 0.0604], ["P", "2i", 0.4956, 0.1631, 0.5364], ["P", "2i", 0.4983, 0.8901, 0.8001], ["P", "2i", 0.4938, 0.3712, 0.7486]], "relaxed_in": "r²SCAN+rVV10", "starting_structure": "a guess, made by putting other elements into another crystal's structure, and relaxing or resizing it with learned potentials", "slab": {"atoms": 132, "thickness_A": 29.1, "surface_cell": {"a": 7.37, "b": 13.14, "gamma": 90.8}}}, "ground_state": {"method": "r²SCAN+rVV10", "program": "dft", "energy_above_hull_meV_per_atom": 8, "magnetic_order": "none"}, "notes_on_the_results": {"notes": ["The remaining notes are on the crystal's structure and ground state.", "At its size, the gap in r²SCAN+rVV10 is typically 20 to 40% too narrow, by our tests, and can be under half the real one."]}, "run_times": {"this_property": ["The learned potential PET-OMat, first guess at the structure, which DFT may not use (44 atoms): 11 s on 4 vCPUs (AMD EPYC).", "The learned potential PET-OMat, screening and relaxations of candidate slabs, 4 runs: from 6 s (at most 128 atoms) to 7.6 min (at most 128 atoms, 12 faces) on 16 vCPUs, summing to 14 min.", "r²SCAN+rVV10 relaxation in a fixed cell, 6 runs (cell with vacuum, 6 steps): from 64 s (88 atoms, 4 k-points) to 3.4 min (176 atoms, 4 k-points) on 16 vCPUs, summing to 12 min.", "r²SCAN+rVV10 single point, 12 runs: from 9 s (44 atoms, 18 k-points) to 1.9 min (176 atoms, 4 k-points, cell with vacuum) on 16 vCPUs, summing to 10 min.", "r²SCAN+rVV10 single point with band energies, 5 runs: from 12 s (44 atoms, 12 k-points, bands at 1 k-point) to 6.3 min (176 atoms, 4 k-points, bands at 14 k-points, cell with vacuum) on 16 vCPUs, summing to 15 min.", "HSE06 single point with band energies (44 atoms, 8 k-points, bands at 6 k-points): 44 s on 32 vCPUs (AMD EPYC).", "HSE06 single point, 3 runs (cell with vacuum): from 99 s to 3.2 min (both of those: 88 atoms, 2 k-points) on 16 vCPUs (Intel Xeon), summing to 7.7 min.", "Together these used 16 vCPU-hours.", "These runs were for 3 cuts of its faces together."]}}